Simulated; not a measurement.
{"formula": "TlZnAsO4", "space_group": "P2_1", "property": "electronic permittivity and Born charges", "method": {"name": "HSE06 perturbation theory, with the ions held, on the structure from r²SCAN", "program": "dft", "known_error": "In our tests of HSE06 on 19 crystals without moments, the electronic permittivity was typically 2% from the measured one, and at worst 35% too low."}, "notes": ["The indices and the reflectance, at normal incidence, hold well below the gap and above the vibrations, and the polarisability is by Clausius and Mossotti's relation. A single permittivity is a mean over directions, and the single index and the reflectance follow from the mean electronic permittivity. The principal indices are listed lowest first, and the birefringence is their spread.", "Tensors have x along a and y in the plane of a and b, and a Born tensor is that of the atom at its site's listed position, with a row for each direction of the field. An element's sites are numbered in the structure's order.", "The structure's stability wasn't tested in HSE06.", "The values leave out spin–orbit coupling.", "The remaining notes are on the crystal's structure and ground state.", "The gap in r²SCAN is typically 20 to 30% too narrow, by our tests.", "With spin–orbit coupling a gap in r²SCAN is usually too narrow, so it needn't be nearer the real one than the gap without."], "structure": {"cell": {"a": 8.949, "b": 5.645, "c": 8.924, "beta": 91.25}, "sites": [["Tl", "2a", 0.0023, 0, 0.3243], ["Tl", "2a", 0.4972, 0.9659, 0.1874], ["Zn", "2a", 0.172, 0.9521, 0.9268], ["Zn", "2a", 0.3218, 0.4826, 0.4012], ["As", "2a", 0.19, 0.4561, 0.0647], ["As", "2a", 0.313, 0.9817, 0.6009], ["O", "2a", 0.0209, 0.4902, 0.9776], ["O", "2a", 0.1713, 0.3922, 0.2483], ["O", "2a", 0.1799, 0.8779, 0.716], ["O", "2a", 0.2772, 0.2717, 0.5661], ["O", "2a", 0.2853, 0.2378, 0.9782], ["O", "2a", 0.2854, 0.7117, 0.0415], ["O", "2a", 0.3015, 0.8231, 0.44], ["O", "2a", 0.4821, 0.9533, 0.6875]], "relaxed_in": "r²SCAN", "starting_structure": "a calculated one from the Materials Project"}, "values": {"electronic_permittivity": 3.35, "refractive_index": 1.83, "principal_refractive_indices": [1.826, 1.831, 1.832], "birefringence": 0.006, "reflectance_below_the_gap": 0.086, "electronic_polarisability_Å3_per_formula_unit": 11.8, "electronic_permittivity_tensor": [[3.34, 0, 0.01], [0, 3.35, 0], [0.01, 0, 3.34]], "born_charges_e": [{"site": "Tl1", "mean": 1.74, "tensor": [[1.87, -0.02, 0.12], [0.02, 1.72, -0.23], [0.02, -0.28, 1.62]]}, {"site": "Tl2", "mean": 1.76, "tensor": [[1.82, 0.05, -0.01], [0.05, 1.83, 0.04], [-0.06, 0.05, 1.63]]}, {"site": "Zn1", "mean": 2.2, "tensor": [[2.09, -0.06, -0.32], [-0.05, 2.32, -0.05], [0.01, 0.1, 2.19]]}, {"site": "Zn2", "mean": 2.28, "tensor": [[2.21, 0.01, -0.09], [0.06, 2.4, -0.2], [0.17, 0.14, 2.24]]}, {"site": "As1", "mean": 3.48, "tensor": [[3.45, -0.1, 0.07], [-0.17, 3.56, -0.1], [0.06, -0.07, 3.43]]}, {"site": "As2", "mean": 3.49, "tensor": [[3.43, 0.02, 0.08], [-0.03, 3.53, 0.05], [-0.03, -0.09, 3.52]]}, {"site": "O1", "mean": -1.88, "tensor": [[-2.44, 0.05, -0.31], [0.04, -1.26, 0.17], [-0.37, 0.09, -1.93]]}, {"site": "O2", "mean": -1.86, "tensor": [[-1.52, -0.3, -0.13], [-0.23, -1.54, 0.29], [-0.19, 0.22, -2.53]]}, {"site": "O3", "mean": -1.87, "tensor": [[-1.86, -0.51, 0.6], [-0.46, -1.62, 0.16], [0.56, 0.14, -2.13]]}, {"site": "O4", "mean": -1.9, "tensor": [[-1.53, 0.08, -0.01], [0.22, -2.55, 0.39], [-0.07, 0.34, -1.63]]}, {"site": "O5", "mean": -1.86, "tensor": [[-1.78, 0.07, 0.24], [0.12, -2.25, -0.22], [0.23, -0.22, -1.55]]}, {"site": "O6", "mean": -1.88, "tensor": [[-1.77, -0.44, -0.06], [-0.33, -2.41, 0.14], [-0.13, 0.09, -1.45]]}, {"site": "O7", "mean": -1.87, "tensor": [[-1.52, 0.14, 0.06], [0.14, -1.99, -0.52], [0.04, -0.53, -2.08]]}, {"site": "O8", "mean": -1.83, "tensor": [[-2.44, 0.08, -0.24], [0.03, -1.72, 0.1], [-0.23, 0.12, -1.34]]}]}, "ground_state": {"method": "r²SCAN", "program": "dft", "energy_above_hull_meV_per_atom": 0, "magnetic_order": "none"}, "run_times": {"this_property": ["HSE06 single point (28 atoms, 8 k-points): 66 s on 16 vCPUs (Intel Xeon).", "HSE06 DFPT permittivity and Born charges with their ground state (28 atoms, 8 k-points, further k-points of its own for the field's response): 2.6 min on 16 vCPUs (Intel Xeon).", "Together these used 60 vCPU-minutes."]}}